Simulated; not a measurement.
{"formula": "PdAu2Zn8", "space_group": "Imm2", "property": "orbital make-up of the electronic states", "method": {"name": "r²SCAN, with Löwdin's projections of the states", "program": "our DFT code", "known_error": "In our tests on 61 crystals, our DFT code and VASP agreed within 0.05 eV on a centre and 1 point on a share nine times in ten, but another choice of orbitals often changes a share by 10 to 60% of itself, and typically moves a centre by 0.1 eV, or by 0.3 for an early metal's d and 0.7 for a metal's p."}, "notes": ["Our DFT code projects the states on free atoms' orbitals, made orthogonal by Löwdin's method, and our own script averages over energy, so counts and shares are approximate.", "A shell's centre is the mean energy of the middle 80% of its filled states, over all its element's atoms, and its marks are the means around their 10% and 90% points. Its count includes its share of the bonds, so a formally empty shell has one too.", "In our tests against measurement (in arXiv:1505.05245 and arXiv:2007.11150), r²SCAN put the d states of Zn and Cd 1.6 to 3.2 eV too high.", "Energies are from the Fermi level, and states are counted down to −12 eV, or −17 for Zn 3d. A shell may have gaps between its marks, so its centre is a mean and needn't be a level. Weight in a distant band can pull a mark far out, and the centre too.", "Densities of states are of both spins, and are converged to about 5%, except beside narrow peaks and in dips. Those at the Fermi level are averaged over about 0.1 eV, so beside a steep edge they take in its tail.", "These states are calculated without spin–orbit coupling, which would split Au 5d."], "caution": "Some of these results are doubtful; see the notes after them.", "structure": {"cell": {"a": 4.187, "b": 12.259, "c": 6.51}, "sites": [["Pd", "2a", 0, 0, 0], ["Au", "4d", 0, 0.3519, 0.0535], ["Zn", "2a", 0, 0, 0.5819], ["Zn", "2b", 0, 0.5, 0.7721], ["Zn", "4d", 0, 0.16, 0.2689], ["Zn", "4d", 0, 0.1916, 0.7827], ["Zn", "4d", 0, 0.3745, 0.4656]], "relaxed_in": "r²SCAN", "starting_structure": "a calculated one from the Alexandria database"}, "values": {"filled_shells": {"Pd 4d": {"electrons_per_atom": 9.6, "centre_eV": -3.48, "lower_mark_eV": -5.5, "upper_mark_eV": -2.2}, "Au 5d": {"electrons_per_atom": 9.8, "centre_eV": -5.33, "lower_mark_eV": -7.4, "upper_mark_eV": -4.0}, "Zn 3d": {"electrons_per_atom": 10.0, "centre_eV": -7.78, "lower_mark_eV": -8.4, "upper_mark_eV": -7.0}}, "states_at_the_fermi_level_per_eV_per_atom": 0.25, "mean_states_per_eV_per_atom_in_ranges_from_the_fermi_level": {"−1.5 to 0 eV": 0.28, "−0.3 to 0 eV": 0.27, "0 to 0.3 eV": 0.24, "0 to 1.5 eV": 0.2}, "shares_at_the_fermi_level_percent": {"Pd 4d": 5, "Au 5d": 4, "Zn 3d": 1, "the rest": 90}, "states_at_the_fermi_level_per_eV_per_atom_of_its_element": {"Pd 4d": 0.12, "Au 5d": 0.055, "Zn 3d": 0.005}}, "ground_state": {"method": "r²SCAN", "program": "our DFT code", "energy_above_hull_meV_per_atom": 54, "magnetic_order": "none"}, "notes_on_the_results": {"notes": ["Within 1.5 eV of the Fermi level the density of states, per eV and atom and averaged over about 0.1 eV, is highest (0.31) at the lower end of that range. Within 1.5 eV of the Fermi level it is lowest (0.17) at +0.90 eV.", "The rest of the states lies in shells that aren't named, such as most elements' outer s, or in no orbital, as between the atoms. At the Fermi level it is so large that the named shells are a poor description. Most metals' empty p shells aren't projected on, so their neighbours' counts and shares take in part of that weight.", "The remaining notes are on the crystal's structure and ground state.", "The crystal's relaxation began in space group C2 with 11 atoms in the primitive cell, and ended within 0.03 Å of the higher symmetry of space group Imm2."]}, "run_times": {"this_property": ["Our DFT code, r²SCAN single point with density of states (11 atoms, 324 k-points, 2,448-point k-mesh for the density of states): 1.7 min on 16 vCPUs (AMD EPYC)."]}}